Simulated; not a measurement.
{"formula": "Hg3AsS4Br", "space_group": "P6_3mc", "property": "the gap in a hybrid made for molecules, with unscreened exchange at long range", "method": {"name": "a long-range corrected hybrid, starting from the crystal as relaxed in r²SCAN", "program": "dft", "settings": {"hybrid": "LC-wPBE"}, "run_in": "LC-ωPBE", "as_run": ["The DFT code calculated the crystal as relaxed in r²SCAN, with no atom moved, in LC-ωPBE, which has no exact exchange at short range and 100% at long range, on PBE."], "in_general": "CAM-B3LYP (Yanai et al., 2004) and LC-ωPBE (Vydrov and Scuseria, 2006) lack a crystal's screening. Spin–orbit coupling and zero-point motion are left out. Allowing for those, in our tests CAM-B3LYP's gaps were 1 to 3 eV too wide in semiconductors and main-group oxides, and LC-ωPBE's 4 to 5, reaching 5 and 7 with partly filled d shells. CAM-B3LYP was within about 1 eV in alkali halides and alkaline-earth fluorides. The DFT code gives the levels and the moments. Our own scripts find the band edges, taking levels between the k-mesh's points from a like hybrid of shorter range."}, "notes": ["The DFT code calculated the crystal as relaxed in r²SCAN, with no atom moved, in LC-ωPBE, which has no exact exchange at short range and 100% at long range, on PBE."], "values": {"band_gap_by_LC-ωPBE_in_eV": 7.2}, "structure": {"cell": {"a": 7.505, "c": 9.626}, "sites": [["Hg", "6c", 0.496, 0.504, 0], ["As", "2a", 0, 0, 0.0128], ["S", "2b", "1/3", "2/3", 0.1328], ["S", "6c", 0.1492, 0.8508, 0.3874], ["Br", "2b", "1/3", "2/3", 0.7174]], "relaxed_in": "r²SCAN", "starting_structure": "a measured one from the Crystallography Open Database"}, "notes_on_the_results": {"notes": ["Band gap (LC-ωPBE): 7.20 eV, indirect, from a point near k = (0.28, 0.17, 0) to a point near k = (0, 0, 0.13). The least direct gap is 7.43 eV, at Γ. r²SCAN's own gap is 1.80 eV, and its least direct gap is 2.01 eV. Here k is in the reciprocal axes of the conventional cell."]}, "run_times": {"this_calculation": ["LC-ωPBE single point (18 atoms, 3×3×3 k-mesh): 81 s on 16 vCPUs (Intel Xeon).", "The DFT code, double-range-separated hybrid single point with band energies (18 atoms, 3×3×3 k-mesh, bands at 5 k-points): 3.2 min on 16 vCPUs (AMD EPYC).", "Together these used 73 vCPU-minutes."]}}